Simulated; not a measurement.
{"material": "amorphous Si₉₂B₈ at 2.429 g/cm³", "family": "covalent amorphous films", "design": {"base": "Si", "second": "B", "second_percent": 8, "third": null, "third_percent": 0, "fourth": null, "fourth_percent": 0, "packing": 104}, "nominal_atomic_percent": {"B": 8.0, "Si": 92.0}, "method": "One cell of this glass, which learned potentials quenched from the melt and DFT then relaxed. One cell's values scatter about the glass's. Springs hindered gas molecules from forming while it was hot, and where there is Si they also hinder any O from bonding to C or H. The density is an input. So fast a quench leaves far more dangling bonds than a real film has, and the composition may really crystallise or unmix. VASP then calculated the cells in r²SCAN+rVV10 at one k-point, without spin. A cell counts as relaxed if no force is over 0.15 eV/Å. A learned potential proposes how the ions follow a strain or a field, and directions in which it slides are pinned. That can leave one cell's modulus a fifth too high. The moduli are Voigt's averages, an upper bound. Neighbours are counted within 0.4 Å of the sum of their covalent radii but not across four-membered rings, and their means are over the atoms other than hydrogen. The mean bond length averages each kind of bond's median, and leaves out bonds to hydrogen. The formation energy is from the elements' crystals and molecules, whose runs had their own cutoff and k-meshes, with no correction. The electrons' responses are plain r²SCAN's. The spectrum is of independent electrons on a finer mesh, with the empty bands raised by HSE06's shift. The index is at 633 nm, from ε∞ in a finite field, with that spectrum's dispersion. A defect's absorption can pull a cell's index below √ε∞.", "check_against_measurements": {"summary": "Against measurements on deposited films, at their measured densities, this method's mean error, and its root-mean-square error in a change, were: Young's modulus 15% high and 31% (9 cases, and 4 with no value); index 31% high and 76% (10 cases, and 7 with no value); dielectric constant κ 4% low and 23% (13 cases, and 1 with no value). Over amorphous materials of all sorts, they were 1% high and 2% for 50 bond lengths, and 1% high and 13% for 53 coordination numbers. The index did no better than predicting no change. No formation energy or thermal conductivity was compared.", "properties": {"Young's modulus": {"bar": "missed, with an error in a change of 31%, against a bar of 22% and 143% for predicting no change", "least_change_taken_as_resolved": "37%"}, "dielectric constant κ": {"bar": "missed, with an error in a change of 23%, against a bar of 15% and 40% for predicting no change", "least_change_taken_as_resolved": "27%"}, "mean bond length": {"bar": "missed, with an error in a change of 2.7% among films, against a bar of 2% and 22% for predicting no change", "least_change_taken_as_resolved": "4%"}, "mean coordination number": {"bar": "missed, with an error in a change of 13% (15% among films), against a bar of 10% and 69% for predicting no change", "least_change_taken_as_resolved": "17%"}}, "failed": {"refractive index": "an error in a change of 76%, against a bar of 3.5% and 18% for predicting no change"}}, "atoms_in_the_cell": {"B": 8, "Si": 92}, "density_g_per_cm3": 2.429, "youngs_modulus_gpa": 128.909, "mean_coordination": 4.06, "mean_bond_length_angstrom": 2.303, "formation_energy_ev_per_atom": 0.305, "pressure_gpa": 0.81, "bulk_modulus_gpa": 84.271, "shear_modulus_gpa": 51.769, "hse06_gap_between_levels_at_gamma_ev": 0.288, "failures": ["It gave no response to a field. Its gap in r²SCAN is under 0.25 eV, which is too narrow for a finite field."], "structure_from_the_learned_potential": {"cubic_cell_side_angstrom": 12.222, "positions_angstrom": {"B": [[0.827, 10.58, 6.399], [4.976, 3.288, 0.821], [6.667, 8.193, 11.072], [3.536, 7.371, 10.255], [0.236, 10.773, 4.794], [3.436, 7.613, 5.168], [9.253, 7.704, 8.468], [1.949, 4.603, 11.854]], "Si": [[5.163, 1.281, 1.093], [4.856, 2.591, 8.993], [7.496, 9.296, 3.874], [8.123, 2.472, 7.096], [0.331, 6.542, 9.671], [6.815, 3.511, 9.962], [0.182, 2.393, 3.464], [10.77, 3.304, 4.945], [11.348, 8.407, 2.472], [0.91, 6.437, 11.995], [5.13, 8.484, 9.859], [3.805, 4.618, 8.32], [1.392, 10.261, 3.242], [2.819, 10.821, 6.314], [0.514, 5.819, 5.676], [5.519, 5.926, 7.381], [4.853, 10.804, 10.136], [7.288, 0.517, 8.077], [8.76, 0.268, 1.653], [2.413, 7.947, 3.478], [6.698, 6.456, 12.093], [1.474, 9.832, 11.772], [8.695, 11.054, 7.356], [4.744, 9.789, 1.56], [2.185, 3.771, 3.226], [11.456, 2.431, 1.345], [2.593, 0.08, 2.937], [4.43, 9.273, 5.637], [5.684, 4.136, 2.457], [2.947, 3.468, 1.008], [12.217, 10.209, 1.29], [3.483, 11.046, 12.123], [3.861, 7.671, 1.723], [4.817, 1.822, 5.206], [6.734, 9.543, 0.358], [0.098, 1.373, 11.614], [5.46, 10.392, 3.732], [5.466, 4.535, 11.535], [1.597, 1.964, 6.777], [6.799, 7.038, 4.069], [9.073, 10.408, 5.136], [9.286, 0.189, 3.935], [11.579, 1.686, 6.391], [11.197, 8.11, 8.636], [10.354, 11.441, 8.996], [8.614, 9.144, 1.791], [0.687, 4.43, 8.765], [0.349, 11.302, 8.22], [1.167, 5.908, 3.427], [1.369, 3.127, 10.529], [10.655, 4.444, 8.724], [5.726, 8.33, 7.549], [7.147, 11.686, 10.272], [5.184, 0.973, 7.349], [10.199, 4.503, 10.976], [9.199, 10.344, 10.688], [11.082, 9.268, 4.664], [12.149, 4.188, 0.047], [1.934, 4.265, 6.847], [10.331, 1.241, 10.21], [3.18, 1.719, 10.44], [10.218, 2.272, 8.125], [7.957, 8.913, 7.729], [7.942, 3.683, 3.034], [8.644, 2.279, 4.783], [11.605, 0.328, 4.469], [8.719, 2.674, 11.18], [6.856, 12.026, 0.346], [9.095, 2.535, 1.279], [10.353, 5.539, 5.544], [1.907, 0.747, 8.752], [2.013, 7.46, 6.562], [2.711, 7.869, 11.978], [0.704, 9.503, 9.595], [0.029, 8.695, 6.591], [2.16, 7.791, 8.903], [11.823, 6.208, 1.733], [4.972, 0.416, 3.331], [9.514, 6.896, 1.773], [9.992, 10.77, 0.703], [5.822, 6.438, 2.031], [9.289, 5.899, 7.634], [3.74, 11.637, 8.244], [2.783, 1.009, 0.533], [9.039, 6.334, 11.808], [2.77, 0.696, 5.195], [4.837, 6.144, 5.197], [3.476, 5.379, 10.539], [7.378, 4.581, 7.912], [8.782, 5.807, 3.721], [8.552, 8.121, 10.333], [4.295, 3.96, 4.354]]}}, "structure_relaxed_by_dft": {"cubic_cell_side_angstrom": 12.222, "positions_angstrom": {"B": [[0.959, 10.146, 6.37], [4.877, 3.089, 0.793], [6.707, 8.114, 11.13], [3.59, 7.396, 10.277], [0.377, 10.714, 4.807], [3.439, 7.672, 5.171], [9.26, 7.701, 8.482], [1.977, 4.683, 11.908]], "Si": [[5.268, 1.082, 1.016], [4.784, 2.533, 8.99], [7.528, 9.204, 3.873], [8.107, 2.459, 7.073], [0.43, 6.588, 9.634], [6.782, 3.436, 9.941], [0.118, 2.43, 3.517], [10.682, 3.266, 4.984], [11.128, 8.625, 2.432], [0.951, 6.519, 11.955], [5.178, 8.504, 9.917], [3.775, 4.629, 8.343], [1.467, 10.242, 3.227], [2.938, 10.805, 6.305], [0.349, 6.046, 5.649], [5.512, 5.908, 7.412], [4.937, 10.824, 10.13], [7.247, 0.531, 8.048], [8.85, 0.216, 1.696], [2.467, 7.978, 3.448], [6.645, 6.35, 12.103], [1.713, 10.06, 11.815], [8.655, 11.071, 7.364], [4.855, 9.696, 1.594], [2.091, 3.858, 3.248], [11.362, 2.63, 1.412], [2.709, 0.021, 2.853], [4.582, 9.276, 5.618], [5.57, 4.002, 2.451], [2.842, 3.412, 1.047], [0.12, 10.296, 1.262], [3.862, 11.315, 0.039], [3.89, 7.601, 1.702], [4.776, 1.762, 5.157], [6.812, 9.473, 0.373], [0.02, 1.577, 11.686], [5.548, 10.376, 3.717], [5.419, 4.409, 11.549], [1.576, 2.102, 6.699], [6.729, 6.97, 4.068], [9.051, 10.36, 5.175], [9.344, 0.128, 3.985], [11.563, 1.693, 6.425], [11.191, 8.143, 8.791], [10.407, 11.373, 8.914], [8.711, 9.086, 1.83], [0.647, 4.475, 8.752], [0.393, 11.185, 8.108], [1.094, 6.037, 3.436], [1.38, 3.256, 10.548], [10.625, 4.456, 8.69], [5.759, 8.309, 7.568], [7.253, 11.661, 10.206], [5.124, 0.935, 7.328], [10.139, 4.442, 10.937], [9.303, 10.279, 10.634], [11.119, 9.363, 4.736], [12.128, 4.286, 12.213], [1.889, 4.44, 6.839], [10.355, 1.165, 10.183], [3.0, 1.642, 10.42], [10.199, 2.279, 8.149], [7.963, 8.922, 7.764], [7.832, 3.591, 3.029], [8.589, 2.206, 4.774], [11.679, 0.274, 4.546], [8.706, 2.574, 11.157], [7.025, 11.936, 0.284], [9.026, 2.505, 1.269], [10.239, 5.494, 5.517], [1.819, 0.742, 8.619], [2.238, 8.34, 6.625], [2.772, 7.983, 11.97], [0.762, 9.61, 9.704], [12.058, 8.221, 6.577], [2.235, 7.972, 8.954], [11.833, 6.453, 1.685], [5.052, 0.385, 3.265], [9.483, 6.768, 1.747], [10.099, 10.755, 0.653], [5.796, 6.306, 2.03], [9.238, 5.9, 7.625], [3.693, 11.621, 8.289], [2.207, 1.142, 0.521], [8.988, 6.239, 11.772], [2.665, 0.715, 5.139], [4.768, 6.12, 5.235], [3.498, 5.407, 10.55], [7.359, 4.546, 7.918], [8.692, 5.721, 3.705], [8.575, 8.077, 10.376], [4.217, 3.939, 4.378]]}}, "run_times": ["melt and quenches on learned NEPs in LAMMPS, and an anneal on PET-MAD-S 1.6, 6 runs (100 atoms): 1,949 to 3,816 s each on 4 vCPUs (AMD EPYC, Intel Xeon).", "r²SCAN+rVV10 relaxation in VASP, 6 runs (100 atoms): 294 to 1,524 s each on 16 vCPUs (AMD EPYC, Intel Xeon).", "r²SCAN response to a field in VASP, with no result, 2 runs: 31 to 55 s each on 16 vCPUs (AMD EPYC, Intel Xeon).", "r²SCAN+rVV10 elastic constants in VASP, 6 runs (100 atoms): 483 to 884 s each on 16 vCPUs (AMD EPYC, Intel Xeon).", "HSE06 levels in VASP, 4 runs (100 atoms): 59 to 107 s each on 16 vCPUs (AMD EPYC, Intel Xeon).", "r²SCAN optical spectrum in VASP, 4 runs (100 atoms): 259 to 448 s each on 16 vCPUs (AMD EPYC, Intel Xeon).", "r²SCAN response to a field in VASP, 2 runs (100 atoms): 1,039 to 2,044 s each on 16 vCPUs (AMD EPYC, Intel Xeon).", "r²SCAN+rVV10 force constants in VASP, 2 runs (100 atoms): 418 to 453 s each on 16 vCPUs (AMD EPYC)."]}